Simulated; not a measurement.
{"formula": "Ta3Mn3N", "space_group": "I4_1md", "property": "electric field gradients and quadrupole couplings", "method": {"name": "r²SCAN", "program": "dft", "known_error": "In our tests on 74 crystals, none a known magnet or with a U, 83 quadrupole couplings lay typically 10% from the measured ones, but small ones can be far off, and in four salts with nearly degenerate d orbitals Fe's Mössbauer splittings were mostly 1.6 to 3 times too large."}, "notes": ["The gradients are for atoms at rest. Vzz is the tensor's principal value of largest size. A coupling is the size of eQVzz/h, for the isotope's tabulated quadrupole moment Q (Stone, IAEA, INDC(NDS)-0833, 2021). A site's number counts its element's sites in the structure's order.", "Spin–orbit coupling is left out, which can move the gradients at and beside Ta. In our tests it moved some heavy elements' by next to nothing, and Bi's in Bi₂Se₃ by over half.", "The gradients are those of the magnetic state, whose order, uneven filling of the orbitals or slight distortion can give a site a gradient or an asymmetry that the structure's symmetry forbids. Where it makes a site's atoms differ, the largest is given. An NQR line leaves out the hyperfine field of that order, which would split it.", "The remaining notes are on the crystal's structure and ground state.", "r²SCAN can give a metal moments that are too large, or that the real one lacks, and can choose the wrong order.", "r²SCAN's large moments on Mn made several metals' volumes over 5% too large in our tests."], "caution": "Some of these results are doubtful; see the notes after them.", "structure": {"cell": {"a": 8.16, "c": 11.522}, "sites": [["Ta", "4a", 0, 0, 0], ["Ta", "4a", 0, 0, 0.3806], ["Ta", "16c", 0.1865, 0.1898, 0.1803], ["Mn", "8b", 0, 0.1686, 0.5961], ["Mn", "8b", 0, 0.2385, 0.813], ["Mn", "8b", 0, 0.3405, 0.0068], ["N", "8b", 0, 0.247, 0.3077]], "relaxed_in": "r²SCAN", "starting_structure": "a calculated one from the Materials Cloud three-dimensional crystals database, as copied in the data set Massive Atomic Diversity"}, "values": {"sites": {"Ta1": {"Vzz_1e21_V_per_m2": 5.93, "asymmetry": 0.75, "isotope": "181Ta", "quadrupole_coupling_size_MHz": 455, "highest_NQR_line_MHz": 91.5}, "Ta2": {"Vzz_1e21_V_per_m2": 5.0, "asymmetry": 0.2, "isotope": "181Ta", "quadrupole_coupling_size_MHz": 383, "highest_NQR_line_MHz": 81.8}, "Ta3": {"Vzz_1e21_V_per_m2": 9.01, "asymmetry": 0.24, "isotope": "181Ta", "quadrupole_coupling_size_MHz": 691, "highest_NQR_line_MHz": 147}, "Mn1": {"Vzz_1e21_V_per_m2": -1.27, "asymmetry": 0.28, "Vzz_axis": "at 69° to its shortest bond (to Mn)", "isotope": "55Mn", "quadrupole_coupling_size_MHz": 10.1, "highest_NQR_line_MHz": 2.98}, "Mn2": {"Vzz_1e21_V_per_m2": -0.55, "asymmetry": 0.24, "Vzz_axis": "towards a neighbouring Mn", "isotope": "55Mn", "quadrupole_coupling_size_MHz": 4.41, "highest_NQR_line_MHz": 1.31}, "Mn3": {"Vzz_1e21_V_per_m2": -1.39, "asymmetry": 0.37, "Vzz_axis": "at 63° to its shortest bond (to Mn)", "isotope": "55Mn", "quadrupole_coupling_size_MHz": 11.1, "highest_NQR_line_MHz": 3.24}, "N": {"Vzz_1e21_V_per_m2": -0.26, "asymmetry": 0.66, "isotope": "14N", "quadrupole_coupling_size_MHz": 0.13, "highest_NQR_line_MHz": 0.119}}}, "ground_state": {"method": "r²SCAN", "program": "dft", "energy_above_hull_meV_per_atom": 0, "magnetic_order": "ferrimagnetic", "kind_of_order_is_decided_in_this_method": false}, "notes_on_the_results": {"notes": ["At Mn2, a coarser mesh of k-points changes the gradient by 8%.", "By Löwdin's projections, Mn1's d orbitals hold 5.69 electrons, and dxy + dx²−y² − (dxz + dyz)/2 − dz² is −0.02, with z along the axis of Vzz; Mn2's d orbitals hold 5.70 electrons, and dxy + dx²−y² − (dxz + dyz)/2 − dz² is −0.01, with z along the axis of Vzz; Mn3's d orbitals hold 5.70 electrons, and dxy + dx²−y² − (dxz + dyz)/2 − dz² is −0.04, with z along the axis of Vzz. These counts move charge from anions to cations, so they compare only between sites with like neighbours, and to about 0.03 electron. A positive imbalance makes Vzz more positive, but uneven p orbitals, which aren't counted, often outweigh it.", "At Ta1, Ta2, Ta3 and N, a coarser mesh of k-points may change the gradient by up to a quarter, or by 0.04 × 10²¹ V/m² where it is small.", "The remaining notes are on the crystal's structure and ground state.", "The crystal's relaxation began in space group Fd-3m with 28 atoms in the primitive cell, and didn't keep that symmetry.", "The magnetic order is undecided, since the runs disagree on how the lowest states rank."]}, "run_times": {"this_property": ["r²SCAN single point with electric field gradients, 2 runs (28 atoms, spin-polarised): 78 s (5×5×5 k-mesh) and 3.3 min (7×7×7 k-mesh) on 16 vCPUs (AMD EPYC).", "r²SCAN single point (28 atoms, 6×6×6 k-mesh, spin-polarised): 2.7 min on 16 vCPUs (AMD EPYC).", "Together these used 1.9 vCPU-hours."]}}